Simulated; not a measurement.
{"formula": "MgPSe2S", "space_group": "C2/m", "property": "orbital make-up of the electronic states", "method": {"name": "r²SCAN+rVV10, with Löwdin's projections of the states", "program": "our DFT code", "known_error": "In our tests on 61 crystals, our DFT code and VASP agreed within 0.05 eV on a centre and 1 point on a share nine times in ten, but another choice of orbitals often changes a share by 10 to 60% of itself, and typically moves a centre by 0.1 eV, or by 0.3 for an early metal's d and 0.7 for a metal's p."}, "notes": ["Our DFT code projects the states on free atoms' orbitals, made orthogonal by Löwdin's method, and our own script averages over energy, so counts and shares are approximate.", "A shell's centre is the mean energy of the middle 80% of its filled states, over all its element's atoms, and its marks are the means around their 10% and 90% points. Its count includes its share of the bonds, so a formally empty shell has one too.", "Energies are from the valence-band top, and states are counted down to −17 eV. A shell may have gaps between its marks, so its centre is a mean and needn't be a level. Weight in a distant band can pull a mark far out, and the centre too.", "The shares of the highest filled and the lowest empty state are means over any states that are degenerate with them. Those within 0.3 eV can differ, since a flatter band nearby can outweigh that state.", "The rest of the states lies in shells that aren't named, such as most elements' outer s, or in no orbital, as between the atoms. Most metals' empty p shells aren't projected on, so their neighbours' counts and shares take in part of that weight.", "These states are calculated without spin–orbit coupling, which would split Se 4p.", "The remaining notes are on the crystal's structure and ground state.", "The gap in r²SCAN+rVV10 is typically 20 to 30% too narrow, by our tests."], "structure": {"cell": {"a": 6.226, "b": 10.993, "c": 6.979, "beta": 105.9}, "sites": [["Mg", "4g", 0, 0.1645, 0], ["P", "4i", 0.4583, 0, 0.8356], ["Se", "8j", 0.2405, 0.3353, 0.259], ["S", "4i", 0.2449, 0, 0.2342]], "relaxed_in": "r²SCAN+rVV10", "starting_structure": "a calculated one, made by putting other elements into a structure from the Materials Project or the Crystallography Open Database and relaxing it with the learned potential PET-OMat"}, "values": {"filled_shells": {"P 3p": {"electrons_per_atom": 3.0, "centre_eV": null, "lower_mark_eV": null, "upper_mark_eV": -2.6}, "Se 4p": {"electrons_per_atom": 4.7, "centre_eV": -2.09, "lower_mark_eV": -5.5, "upper_mark_eV": -0.5}, "S 3p": {"electrons_per_atom": 4.8, "centre_eV": -2.69, "lower_mark_eV": -5.9, "upper_mark_eV": -0.8}}, "shares_within_0.3_eV_of_the_valence_band_top_percent": {"Se 4p": 78, "S 3p": 19, "P 3p": 1, "the rest": 2}, "shares_within_0.3_eV_of_the_conduction_band_bottom_percent": {"Se 4p": 35, "P 3p": 16, "S 3p": 12, "the rest": 37}, "shares_of_the_highest_filled_state_percent": {"Se 4p": 78, "S 3p": 20, "the rest": 2}, "shares_of_the_lowest_empty_state_percent": {"Se 4p": 31, "P 3p": 19, "S 3p": 11, "the rest": 39}}, "ground_state": {"method": "r²SCAN+rVV10", "program": "our DFT code", "energy_above_hull_meV_per_atom": 3, "magnetic_order": "none"}, "notes_on_the_results": {"notes": ["Part of P 3p lies far down, among the s bands, which pull its lower mark down to −13.0 eV, and can pull its centre too, which comes out at −6.72 eV, so neither is given as a value."]}, "run_times": {"this_property": ["Our DFT code, r²SCAN+rVV10 single point with density of states (10 atoms, 100 k-points, 1,089-point k-mesh for the density of states): 19 s on 16 vCPUs (AMD EPYC)."]}}